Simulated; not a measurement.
{"formula": "TiVW2", "space_group": "Immm", "property": "optical response and colour of a metal", "method": {"name": "r²SCAN", "program": "dft", "known_error": "In our tests on 21 metals, its reflectance near 633 nm missed the measured one by 4 percentage points in the median, but by 19 to 28 in copper, TiN and AuAl₂, and in an earlier test by 38 in VN."}, "notes": ["The spectrum is that of independent particles, without local fields or spin–orbit coupling. The free electrons' damping isn't calculated, but taken as 0.1 eV. The transitions between bands are smeared by 0.1 eV, and their lifetimes, which would smooth peaks and dips, are left out.", "A reflectance is a flat surface's at normal incidence, and the colour is that of its mirror reflection in daylight. They and ε are means over polarisations. The film is free-standing and has that mean ε, and the sunlight is AM1.5G. The sphere is far smaller than the wavelength, and a value for a range is a mean over photon energy.", "These are the figures of the magnetic order that is given, and can change much with that order. The plasma energy and colour can be far off if the moments are false.", "The lowest plasmon is taken as the first energy at which ε₁ rises through zero with an ε₂ under 2, or under 5 if that zero is sharp. The strongest peak of energy loss can lie far higher. Over 8 eV ε₁ often grazes zero, so the plasmon can be many eV wide, and another zero could have counted. Its energy hasn't been tested against measurement."], "caution": "The crystal's structure or ground state is in some doubt; see the notes after the results.", "values": {"unscreened_plasma_energy_of_free_electrons_eV": 5.18, "least_unscreened_plasma_energy_over_polarisations_eV": 4.24, "polarisation_of_plasmon_and_onset": "along a", "lowest_plasmon_eV": 10.54, "interband_onset_eV": null, "reflectance_percent": {"450 nm": 52, "550 nm": 54, "633 nm": 56, "650 nm": 56}, "permittivity_at_633_nm": {"ε1": -0.31, "ε2": 22}, "interband_ε2": {"0.5 eV": 102, "0.75 eV": 63, "1 eV": 37, "1.25 eV": 29, "1.5 eV": 25, "2 eV": 22, "3 eV": 18, "5 eV": 20}, "plasmonic_quality_−ε1/ε2_at_633_nm": 0.01, "colour_CIELAB": {"L*": 78, "a*": 1, "b*": 2, "C*": 2}, "sunlight_absorbed_by_an_opaque_piece_percent": 37, "daylight_through_a_10_nm_film_percent": 21, "width_of_hyperbolic_range_eV": 0.0, "absorption_of_a_small_sphere_in_water_um2_per_um3": {"400 to 700 nm": 12, "700 to 1350 nm": 4.7}, "mean_interband_ε2_from_800_to_2500_nm": 46}, "structure": {"cell": {"a": 3.124, "b": 4.47, "c": 8.811}, "sites": [["Ti", "2a", 0, 0, 0], ["V", "2c", 0.5, 0.5, 0], ["W", "4j", 0.5, 0, 0.2565]], "relaxed_in": "r²SCAN", "starting_structure": "a calculated one, made by putting other elements into a structure from the Materials Project or the Crystallography Open Database and relaxing it with the learned potential PET-OMat"}, "ground_state": {"method": "r²SCAN", "program": "dft", "energy_above_hull_meV_per_atom": 41, "magnetic_order": "antiferromagnetic"}, "notes_on_the_results": {"notes": ["The free electrons' plasma energy is 5.18 eV (6.0 along a, 5.2 along b and 4.2 along c). The plasmon is given for light polarised along a, where the crystal conducts best. That polarisation's ε₁ first rises through zero at 2.23 eV, but with an ε₂ of 20 that is too damped to count as a plasmon. The lowest zero that is sharp, or has little loss, is the plasmon at 10.54 eV.", "Up to 8 eV, the mean ε₂ of the transitions between bands has a local peak of 22 at 4.8 eV. For light polarised along a, the ε₂ of the transitions between bands is already over 1 at 0.3 eV, the lowest energy that is looked at, so no onset is given. A clear window, in which it stays under 1 just above the plasmon, is looked for only where the plasmon lies under 5 eV.", "At 633 nm, by axis, ε is −2.5 + 22i along a, −0.11 + 22i along b and 1.6 + 24i along c. Depending on the polarisation, it reflects 57% along a, 55% along b and 56% along c, a contrast of 2 points.", "The absorption of a small sphere of it in water has no strong, clear peak between 0.5 and 5 eV, but rises to 25 μm² per μm³ by 5 eV. The sphere's plasmon needs ε₁ near −3.5 and a small ε₂.", "From 4.18 eV to 4.66 eV, ε₁ is negative for one polarisation and positive for another, and that is the widest of several such stretches. But to count as hyperbolic it has to be larger in size than ε₂ in both, and no such range is 0.05 eV wide. Within that stretch it comes nearest at 4.32 eV, where ε is 0.04 + 21i along a, 1.6 + 19i along b and −1.9 + 23i along c.", "The remaining notes are on the crystal's structure and ground state.", "Another structure of this formula, one from OQMD in space group F-43m, lies 13 meV per atom below the crystal.", "Only some starts reach its moments, and DFT often gives such a metal moments that the real one lacks, so this one's may not be real."]}, "run_times": {"this_property": ["r²SCAN single point with independent-particle optics (8 atoms, 2,048 k-points, 1,024-point k-mesh for the optics, 133 bands, k·p interpolation between the k-points, spin-polarised): 4.2 min on 16 vCPUs (AMD EPYC)."]}}